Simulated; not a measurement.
{"formula": "AgBi5S8", "space_group": "F-43m", "property": "refractive index and optical absorption", "method": {"name": "r²SCAN+rVV10 by independent particles, moved to HSE06's gap, without excitons, local fields, phonons or spin–orbit coupling", "program": "dft", "known_error": "In our tests on 54 crystals with direct gaps over 1.2 eV, it missed the refractive index measured below the gap by 3% on average, while Abbe numbers were about a quarter too high, and absorption near the edge was often only half the measured."}, "notes": ["If p, d or f levels of Bi form a band edge, spin–orbit coupling mixes them, which can brighten a weak or forbidden transition, though not one that parity forbids.", "The onsets share the error of HSE06's gap. In our tests on 56 compounds of Tl, Pb or Bi, HSE06 without spin–orbit coupling missed the measured gap by 0.5 eV on average, and was usually too wide.", "The remaining notes are on the crystal's structure and ground state.", "r²SCAN+rVV10 puts Cu's and Ag's filled d levels too high, so such a compound's gap is typically 0.6 to 1.1 eV too narrow, and can close.", "With spin–orbit coupling a gap in r²SCAN+rVV10 is usually too narrow, so it needn't be nearer the real one than the gap without."], "caution": "Some of these results are doubtful; see the notes after them.", "values": {"refractive_index_at_long_wavelengths": 3.13, "electronic_permittivity": 9.78, "refractive_index_at_589_nm": 3.76, "abbe_number": null, "onset_of_direct_absorption_at_1_per_μm_eV": 2.22, "onset_above_band_gap_eV": 0.14, "onset_of_direct_absorption_at_10_per_μm_eV": 2.35, "direct_absorption_at_589_nm_per_μm": 0, "efficiency_of_an_ideal_solar_cell_0.5_μm_thick_by_direct_absorption_percent": 16.7}, "structure": {"cell": {"a": 11.561}, "sites": [["Ag", "4a", 0, 0, 0], ["Bi", "4c", 0.25, 0.25, 0.25], ["Bi", "16e", 0.6295, 0.6295, 0.6295], ["S", "16e", 0.3829, 0.3829, 0.3829], ["S", "16e", 0.87, 0.87, 0.87]], "relaxed_in": "r²SCAN+rVV10", "starting_structure": "a calculated one from the Alexandria database"}, "ground_state": {"method": "r²SCAN+rVV10", "program": "dft", "energy_above_hull_meV_per_atom": 65, "magnetic_order": "none"}, "notes_on_the_results": {"notes": ["Every transition is moved up by 0.36 eV, which makes the least direct gap 2.21 eV, as in HSE06. The band gap in HSE06 is 2.09 eV, and without phonons nothing is absorbed between the two.", "The transition across r²SCAN+rVV10's least direct gap, at L, is weak: its Kane energy 2|p|²/m is 0.29 eV, as a mean over polarisations. The first transition at that point whose mean Kane energy is 1 eV or more lies 0.60 eV higher.", "Up to 9 eV, the mean ε₂, smoothed, has peaks of 19 at 4.1 eV and 15 at 5.0 eV.", "The index rises by 0.5646 from 656 to 486 nm, for an Abbe number of 4.9, which doesn't count, since the crystal absorbs at or near those wavelengths.", "Sunlight (AM1.5G) offers 12.7 mA/cm² above the band gap of 2.09 eV, of which a film 500 nm thick on a mirror, with no reflection at its front, absorbs 10.2 by direct transitions. With only the radiative loss of a perfect absorber with that gap, a film's efficiency would be 16.7%.", "Spin–orbit coupling, which is left out, narrows the least direct gap by 0.56 eV, and may move the onsets by as much. The absorption at 589 nm could then be much stronger. A solar cell's efficiency could be far from this one."]}, "run_times": {"this_property": ["HSE06 single point with band energies (14 atoms, 3×3×3 k-mesh, bands at 5 k-points): 44 s on 16 vCPUs (AMD EPYC).", "r²SCAN+rVV10 single point with independent-particle optics, 2 runs (14 atoms, 4×4×4 k-mesh): 27 s (1 k-point for the optics, 26 empty bands) and 3.0 min (69 empty bands) on 4 vCPUs (AMD EPYC).", "Together these used 26 vCPU-minutes."]}}